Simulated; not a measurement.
{"formula": "Ga4V2O9", "space_group": "P-3c1", "property": "band gap", "method": {"name": "HSE06, without phonons or spin–orbit coupling", "program": "dft", "known_error": "In our tests on seven magnetic oxides of Ti or V, HSE06's gap was 0.9 to 2.2 eV wider than the measured one."}, "notes": ["Whether the gap is direct is judged in the zone of the magnetic cell, which is twice as large as the crystal's primitive cell and folds its bands.", "Excitations within a partly filled d shell can absorb light far below this gap.", "The remaining notes are on the crystal's structure and ground state.", "r²SCAN+U can choose the wrong magnetic order, or give one to a crystal that really has none."], "structure": {"cell": {"a": 5.019, "c": 13.554}, "sites": [["Ga", "4d", "1/3", "2/3", 0.0218], ["Ga", "4d", "1/3", "2/3", 0.3132], ["V", "4c", 0, 0, 0.146], ["O", "6f", 0.3072, 0, 0.25], ["O", "12g", 0.0292, 0.3674, 0.9174]], "relaxed_in": "r²SCAN+U (U = 1 eV on V)", "starting_structure": "a calculated one from the Alexandria database"}, "values": {"band_gap_eV": 2.5, "gap_type": "direct", "least_direct_gap_eV": 2.5, "sizes_of_the_largest_moments_within_atomic_spheres_μB": {"V": 1.53}}, "ground_state": {"method": "r²SCAN+U", "program": "dft", "energy_above_hull_meV_per_atom": 41, "band_gap_eV": 1.03, "magnetic_order": "antiferromagnetic"}, "run_times": {"this_property": ["HSE06 single point with band energies (60 atoms, 12 k-points, bands at 6 k-points, spin-polarised): 2.3 min on 32 vCPUs (AMD EPYC)."]}}